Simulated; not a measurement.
{"formula": "La4CuO7", "space_group": "C2/m", "property": "pair of antisites", "of": {"defect": "Cu and La on each other's sites", "ends_as": "another defect, in which an exchanged atom lies far from the site that it was given", "charge": 0}, "method": {"name": "r²SCAN supercell, relaxed in a fixed cell", "program": "dft", "known_error": "It wasn't checked against measurement; in our tests larger cells changed it by up to 0.52 eV, and may change it by more where the two atoms aren't neighbours or leave their sites."}, "notes": ["Two nearby atoms of unlike elements, from among Cu and La, were exchanged in an antiferromagnetic supercell of 96 atoms that repeats every 10.6 Å, and all atoms were relaxed in the fixed cell.", "Only the neutral defect was calculated, though in a crystal with a gap a charged one may cost less.", "An element's sites are numbered in the order in which the structure lists them.", "The remaining notes are on the crystal's structure and ground state.", "r²SCAN can choose the wrong magnetic order, or give one to a crystal that really has none."], "caution": "The crystal's structure or ground state is in some doubt; see the notes after the results.", "structure": {"cell": {"a": 13.37, "b": 4.047, "c": 9.219, "beta": 133.11}, "sites": [["La", "4i", 0.2551, 0, 0.8482], ["La", "4i", 0.4177, 0, 0.6185], ["Cu", "2a", 0, 0, 0], ["O", "2b", 0, 0.5, 0], ["O", "4i", 0.0823, 0, 0.894], ["O", "4i", 0.2046, 0, 0.5559], ["O", "4i", 0.3669, 0, 0.2987]], "relaxed_in": "r²SCAN", "starting_structure": "a calculated one, made by putting other elements into a structure from the Materials Project or the Crystallography Open Database and relaxing it with the learned potential PET-OMat"}, "values": {"energy_to_exchange_two_nearby_atoms_eV": 1.66}, "ground_state": {"method": "r²SCAN", "program": "dft", "energy_above_hull_meV_per_atom": 0, "magnetic_order": "antiferromagnetic"}, "notes_on_the_results": {"notes": ["The cheapest pair is Cu–La1 (3.24 Å), whose exchange takes 1.66 eV.", "The exchanged Cu ends 1.0 Å from the site that it was given, so the energy is that of what the swap turns into, and not of a plain pair of antisites. The distances that shorten by 0.4 Å or more, to under 3.6 Å, are 1 La–O from 3.63 to 2.61 Å, 2 Cu–La from 3.98 to 3.27 Å, 2 Cu–O from 2.36 to 1.91 Å, 1 La–O from 3.79 to 2.64 Å, 1 Cu–La from 3.79 to 3.30 Å, 1 Cu–O from 2.62 to 2.08 Å and 4 more, which may include new bonds. In all, 1 Cu and 1 La move by 0.9 to 1.0 Å.", "The exchanged atoms' moments: Cu +0.6 μB, against −0.4 on its own site. Each is counted in a sphere whose size follows the atom's shortest bond, so part of a change can come from that. It has a net moment of 2.00 μB. The crystal's gap in r²SCAN is 1.06 eV, and the swap leaves no level deep in it, and no free electrons or holes.", "A learned potential (PET-OMat) gave DFT its first guess, and found no other low minimum by pushing the atoms around this pair, leaving aside any in which it goes back. A further pair was relaxed only with that potential, which puts Cu–La2 (3.52 Å) higher, though it can misrank them.", "The remaining notes are on the crystal's structure and ground state.", "Without a U, the gap in r²SCAN of a compound with moments on an open d shell can be several times too narrow."]}, "run_times": {"this_property": ["The learned potential PET-OMat, relaxations of a supercell with an antisite pair (96 atoms, 2 defect positions): 65 s on 16 vCPUs (AMD EPYC).", "r²SCAN relaxation in a fixed cell, 3 runs (96 atoms, 4 k-points, spin-polarised): from 74 s to 88 s (both of those: 5 steps) on 16 vCPUs (AMD EPYC), summing to 4.0 min.", "r²SCAN single point, 3 runs (spin-polarised): from 14 s (24 atoms, 48 k-points) to 1.9 min (96 atoms, 12 k-points) on 16 vCPUs (AMD EPYC), summing to 3.0 min.", "r²SCAN single point (24 atoms, 16 k-points, spin-polarised): 22 s on 4 vCPUs (AMD EPYC).", "Together these used 2.2 vCPU-hours.", "Its runs, timed or not, include those on the perfect crystal."]}}